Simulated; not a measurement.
{"formula": "Ca3Pd9B2As", "space_group": "P-3m1", "property": "orbital make-up of the electronic states", "method": {"name": "r²SCAN, with Löwdin's projections of the states", "program": "our DFT code", "known_error": "In our tests on 61 crystals, our DFT code and VASP agreed within 0.05 eV on a centre and 1 point on a share nine times in ten, but another choice of orbitals often changes a share by 10 to 60% of itself, and typically moves a centre by 0.1 eV, or by 0.3 for an early metal's d and 0.7 for a metal's p."}, "notes": ["Our DFT code projects the states on free atoms' orbitals, made orthogonal by Löwdin's method, and our own script averages over energy, so counts and shares are approximate.", "A shell's centre is the mean energy of the middle 80% of its filled states, over all its element's atoms, and its marks are the means around their 10% and 90% points. Its count includes its share of the bonds, so a formally empty shell has one too.", "Energies are from the Fermi level, and states are counted down to −12 eV, or −17 for B 2p, As 4s and As 4p. A shell may have gaps between its marks, so its centre is a mean and needn't be a level. Weight in a distant band can pull a mark far out, and the centre too.", "Densities of states are of both spins, and are converged to about 5%, except beside narrow peaks and in dips. Those at the Fermi level are averaged over about 0.1 eV, so beside a steep edge they take in its tail.", "The rest of the states lies in shells that aren't named, such as most elements' outer s, or in no orbital, as between the atoms. Most metals' empty p shells aren't projected on, so their neighbours' counts and shares take in part of that weight.", "The empty d shell of Ca is projected on for the shares, and not for the counts.", "The d shell of Ca is wide enough to take in part of the neighbours' states, so its weight at the Fermi level can be too high."], "values": {"filled_shells": {"Pd 4d": {"electrons_per_atom": 9.4, "centre_eV": -3.21, "lower_mark_eV": -5.2, "upper_mark_eV": -1.8}, "B 2p": {"electrons_per_atom": 2.5, "centre_eV": -4.49, "lower_mark_eV": -6.4, "upper_mark_eV": -0.8}, "As 4s": {"electrons_per_atom": 1.6, "centre_eV": -11.94, "lower_mark_eV": -12.2, "upper_mark_eV": -7.0}, "As 4p": {"electrons_per_atom": 4.0, "centre_eV": -3.73, "lower_mark_eV": -6.2, "upper_mark_eV": -0.5}}, "states_at_the_fermi_level_per_eV_per_atom": 0.18, "mean_states_per_eV_per_atom_in_ranges_from_the_fermi_level": {"−1.5 to 0 eV": 0.38, "−0.3 to 0 eV": 0.29, "0 to 0.3 eV": 0.22, "0 to 1.5 eV": 0.34}, "shares_at_the_fermi_level_percent": {"Pd 4d": 32, "B 2p": 17, "Ca 3d": 11, "As 4p": 6, "the rest": 33}, "states_at_the_fermi_level_per_eV_per_atom_of_its_element": {"Ca 3d": 0.099, "Pd 4d": 0.095, "B 2p": 0.23, "As 4s": 0.011, "As 4p": 0.17}}, "structure": {"cell": {"a": 5.834, "c": 8.685}, "sites": [["Ca", "1a", 0, 0, 0], ["Ca", "2d", "1/3", "2/3", 0.376], ["Pd", "3e", 0.5, 0, 0], ["Pd", "6i", 0.1648, 0.8352, 0.7185], ["B", "2d", "1/3", "2/3", 0.8517], ["As", "1b", 0, 0, 0.5]], "relaxed_in": "r²SCAN", "starting_structure": "a calculated one from the Alexandria database"}, "ground_state": {"method": "r²SCAN", "program": "our DFT code", "energy_above_hull_meV_per_atom": 54, "magnetic_order": "none"}, "notes_on_the_results": {"notes": ["Within 1.5 eV of the Fermi level the density of states, per eV and atom and averaged over about 0.1 eV, is highest (0.86) at the lower end of that range. Within 1.5 eV of the Fermi level it is lowest (0.18) at −0.05 eV."]}, "run_times": {"this_property": ["Our DFT code, r²SCAN single point with density of states, 2 runs (15 atoms, 196 k-points, 1,352-point k-mesh for the density of states): 20 to 43 s each on 16 vCPUs.", "Of these, the runs added for the analysis of the shells (methods run: r²SCAN) used 11 vCPU-minutes.", "Of these, the runs added for the analysis of the Fermi level (methods run: r²SCAN) used 5.3 vCPU-minutes.", "A calculation may also rest on runs that weren't added for it."]}}